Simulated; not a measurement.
{"formula": "IrCuB", "space_group": "Fdd2", "property": "Seebeck coefficient against doping and temperature", "of": {"carriers": "holes"}, "method": {"name": "Boltzmann equation at a constant relaxation time, on r²SCAN's bands with spin–orbit coupling", "program": "The DFT code and BoltzTraP2 26.3.1", "known_error": "In our tests on six undoped semimetals at 300 K, it had the wrong sign in four, and missed the measured coefficients by 9 to 177 μV/K. In later tests with the DFT code on ScAs and WSi₂, whose bands overlap by over 1 eV, it had the right signs, and missed their small coefficients by up to 7 μV/K. Our only test on a doped crystal whose bands overlap by over 0.1 eV in r²SCAN was Cu₃SbSe₄, which is really a semiconductor, and there it missed measured coefficients by up to 340 μV/K."}, "notes": ["Each mass is that of one parabolic band with as many holes and the same conductivity or Seebeck coefficient. Those are of the holes alone, and count the undoped crystal's own among them.", "The values without an axis are for grains of all orientations side by side.", "While one sign of carrier conducts, the coefficient depends on how the relaxation time changes with energy, and not on its length. The second set of values has scattering in proportion to the density of states, which in doped crystals missed measurements by more, nearly always falling short, and sometimes had the wrong sign. Among undoped semimetals it had the measured sign in CoSi, NbP, NbAs, TaAs and ScAs, but on r²SCAN's bands not in Fe₂VAl.", "Doping only moves the Fermi level in the static crystal's bands, which is crude at 10²¹ per cm³. Phonon drag and polarons are left out, and whether the crystal can be so doped or so heated isn't calculated."], "caution": "Some of these results are doubtful; see the notes after them.", "structure": {"cell": {"a": 8.678, "b": 9.938, "c": 6.507}, "sites": [["Ir", "16b", 0.0156, 0.1369, 0], ["Cu", "16b", 0.0853, 0.1145, 0.5873], ["B", "16b", 0.0594, 0.2322, 0.2734]], "relaxed_in": "r²SCAN", "starting_structure": "a measured one from the Crystallography Open Database"}, "values": {"seebeck_coefficient_microvolt_per_K": null}, "ground_state": {"method": "r²SCAN", "program": "dft", "energy_above_hull_meV_per_atom": 0, "magnetic_order": "none"}, "notes_on_the_results": {"notes": ["The interpolation misses further points by about 14 meV, which is more than our check allows. So the figures are only a guide, and aren't counted as this crystal's values.", "The undoped crystal's own electrons and holes change the coefficient by 10 μV/K or more up to 10²¹ per cm³ at 300 K, up to 10²¹ at 600 K and up to 10²¹ at 900 K, and the second set's often at heavier doping and lower temperature too. Those values, of which some even have their sign reversed, hang on the overlap, and on giving electrons and holes the same relaxation time. r²SCAN can close a real gap.", "The bands have an overlap of 0.72 eV, against an overlap of 0.73 eV without spin–orbit coupling. A narrow gap or an overlap can change much with the method, and these results with it.", "Within 0.3 eV of their top, the valence bands have maxima at a point near k = (0.81, 0, 0.4) (4 valleys, with one spin) and at a point near k = (0.74, 0, 0.38) (4 valleys, with one spin, 0.05 eV lower). Here k is in the reciprocal axes of the conventional cell. Valleys with a barrier of under 15 meV between them count as one. Where the coupling parts the spins, a valley that is named for a point may lie beside it.", "BoltzTraP2 interpolated the bands from 832 k-points that symmetry leaves distinct, and misses further points in and around the overlap by about 14 meV.", "If the real crystal has a gap, even HSE06 may leave it too narrow or closed, since the structure was relaxed without one, which can move the bonds that set it.", "The undoped values hang on the overlap, and the coefficient above all on the assumption that electrons and holes have the same relaxation time. At 300 and 600 K the two sets disagree even in its sign, so the bands alone don't settle it.", "The highest power factor is sought among the dopings of 10¹⁷ to 10²¹ per cm³ that give the coefficient the carriers' own sign, and leave the Fermi level within 0.5 eV of the overlap. At 300, 600 and 900 K it is still rising at one of those limits. At 300, 600 and 900 K its coefficient is under 100 μV/K in size, so the carriers' own conduction of heat would leave a poor thermoelectric."]}, "run_times": {"this_property": ["r²SCAN+SOC single point with band energies, 7 runs (12 atoms, 8×8×8 k-mesh): from 71 s (bands at 58 k-points) to 84 s (bands at 130 k-points) on 16 vCPUs (AMD EPYC), summing to 9.3 min.", "BoltzTraP2, band interpolation and Boltzmann transport (12 atoms, 20 bands, 832 irreducible k-points): 32 s on 4 vCPUs (AMD EPYC).", "BoltzTraP2, band interpolation and search for valleys (12 atoms, 20 bands, 832 irreducible k-points): 27 s on 4 vCPUs (AMD EPYC).", "Together these used 2.5 vCPU-hours."]}}